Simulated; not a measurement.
{"formula": "La6Co13In", "space_group": "I4/mcm", "property": "magnetic ground state among collinear orders", "method": {"name": "r²SCAN", "program": "dft", "known_error": "On metals of V to Ni other than oxides and halides in our tests, it told rightly whether a magnet has a net moment or is an antiferromagnet in 82 of 96, made strong magnets' net moments 14% too large on average, and gave moments to 13 of 22 that have no magnetic order. Its competing phases and elements may have used any of our builds. Put on one zero, their energies agreed within 0.13 meV per atom in nine of ten, but about one magnetic run in fifty ended in another state."}, "notes": ["The moments are spins alone, and a site's is that within a sphere whose radius is about 0.4 of its atom's shortest bond.", "A label such as La1 counts that element's sites, in the structure's order.", "Moments that are too large can reverse the polarisation's sign, as they do in iron.", "r²SCAN puts the magnetic metals Cr, Fe and Co too low in energy beside many of their compounds, so one that has been made can seem unstable, most of all where that element is among its competing phases.", "In our tests r²SCAN made most magnetic metals' net moments too large, a few by over half. A weak moment can be several times too large, and even a large one may not be real."], "caution": "Some of these results are doubtful; see the notes after them.", "structure": {"cell": {"a": 7.926, "c": 24.292}, "sites": [["La", "8f", 0, 0, 0.1035], ["La", "16l", 0.1583, 0.6583, 0.1824], ["Co", "4d", 0, 0.5, 0], ["Co", "16k", 0.0641, 0.209, 0], ["Co", "16l", 0.112, 0.612, 0.4147], ["Co", "16l", 0.1793, 0.6793, 0.0544], ["In", "4a", 0, 0, 0.25]], "relaxed_in": "r²SCAN", "starting_structure": "a calculated one from the Materials Project"}, "values": {"magnetic_order": "ferromagnetic", "kind_of_order_is_decided_in_this_method": true, "net_moment_μB_per_formula_unit": 20.54, "magnetisation_T": 0.63, "site_moments_μB": {"La1": -0.27, "La2": -0.05, "Co1": 1.57, "Co2": 1.85, "Co3": 1.89, "Co4": 1.88, "In": -0.06}, "spin_polarisation_at_fermi_level_percent": -24, "list_of_orders": [{"order": "parallel spins", "energy_meV_per_magnetic_atom": 0}, {"order": "spins opposed in none of the Co1–Co2 pairs at 2.36 Å, none of the Co1–Co4 pairs at 2.41 Å, none of the Co1–Co3 pairs at 2.42 Å, none of the Co2–Co4 pairs at 2.44 Å and all of the Co3–Co3 pairs at 8.20 Å", "energy_meV_per_magnetic_atom": 11.1}, {"order": "spins opposed in none of the Co1–Co2 pairs at 2.36 Å, none of the Co1–Co4 pairs at 2.41 Å, half of the Co1–Co3 pairs at 2.42 Å, none of the Co2–Co4 pairs at 2.44 Å and all of the Co3–Co3 pairs at 8.20 Å", "energy_meV_per_magnetic_atom": 109}, {"order": "spins opposed in all of the Co1–Co2 pairs at 2.36 Å, all of the Co1–Co4 pairs at 2.41 Å, all of the Co1–Co3 pairs at 2.42 Å, all of the Co2–Co4 pairs at 2.44 Å and all of the Co3–Co3 pairs at 8.20 Å (0.8 to 1.8 μB on Co)", "energy_meV_per_magnetic_atom": 224}]}, "ground_state": {"method": "r²SCAN", "program": "dft", "energy_above_hull_meV_per_atom": 18}, "notes_on_the_results": {"notes": ["By their coarse meshes of k-points, the list's energies can be several meV off.", "The polarisation is averaged over about 0.1 eV, and is negative since it favours the minority spin.", "The opposed moments on La are too small to count in the order's name, and over 0.5 μB they would make it ferrimagnetic.", "This is the lowest state found from 29 collinear starts. The list's distances and energies, per Co, are from rougher runs with fewer k-points, on the structure relaxed from parallel spins. With the two compared states relaxed and with the full k-points, the best other state lies 9.9 meV per Co higher. The list leaves out further states, from +211 up."]}}